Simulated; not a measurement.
{"formula": "TlReF6", "space_group": "C2/m", "property": "orbital make-up of the electronic states", "method": {"name": "r²SCAN, with Löwdin's projections of the states", "program": "our DFT code", "known_error": "In our tests on 61 crystals, our DFT code and VASP agreed within 0.05 eV on a centre and 1 point on a share nine times in ten, but another choice of orbitals often changes a share by 10 to 60% of itself, and typically moves a centre by 0.1 eV, or by 0.3 for an early metal's d and 0.7 for a metal's p."}, "notes": ["Our DFT code projects the states on free atoms' orbitals, made orthogonal by Löwdin's method, and our own script averages over energy, so counts and shares are approximate.", "A shell's centre is the mean energy of the middle 80% of its filled states, over all its element's atoms, and its marks are the means around their 10% and 90% points. Its count includes its share of the bonds, so a formally empty shell has one too.", "What a shell has below the lowest energy that is counted, as in the 2s bands of N, O and F, is left out, so its count can be short.", "Energies are from the valence-band top, and states are counted down to −12 eV, or −17 for Tl 6s. A shell may have gaps between its marks, so its centre is a mean and needn't be a level. Weight in a distant band can pull a mark far out, and the centre too.", "The shares of the highest filled and the lowest empty state are means over any states that are degenerate with them. Those within 0.3 eV can differ, since a flatter band nearby can outweigh that state.", "The rest of the states lies in shells that aren't named, such as most elements' outer s, or in no orbital, as between the atoms. Most metals' empty p shells aren't projected on, so their neighbours' counts and shares take in part of that weight.", "These states are calculated without spin–orbit coupling, which would split Re 5d and Tl 6p.", "The remaining notes are on the crystal's structure and ground state.", "The magnetic orders were compared without spin–orbit coupling, which is strong on Re, and can change which is lowest.", "r²SCAN can choose the wrong magnetic order, or give one to a crystal that really has none."], "caution": "The crystal's structure or ground state is in some doubt; see the notes after the results.", "values": {"filled_shells": {"Tl 6s": {"electrons_per_atom": 2.0, "centre_eV": -3.1, "lower_mark_eV": -6.1, "upper_mark_eV": -2.4}, "Tl 6p": {"electrons_per_atom": 0.3, "centre_eV": -5.54, "lower_mark_eV": -7.7, "upper_mark_eV": -2.7}, "Re 5d": {"electrons_per_atom": 4.0, "centre_eV": -5.09, "lower_mark_eV": -7.9, "upper_mark_eV": -0.1}, "F 2p": {"electrons_per_atom": 5.5, "centre_eV": -5.22, "lower_mark_eV": -7.4, "upper_mark_eV": -3.8}}, "shares_within_0.3_eV_of_the_valence_band_top_percent": {"Re 5d": 62, "F 2p": 35, "Tl 6p": 1, "the rest": 2}, "shares_within_0.3_eV_of_the_conduction_band_bottom_percent": {"Re 5d": 65, "F 2p": 31, "Tl 6p": 1, "the rest": 2}, "shares_of_the_highest_filled_state_percent": {"Re 5d": 59, "F 2p": 38, "Tl 6s": 2, "the rest": 2}, "shares_of_the_lowest_empty_state_percent": {"Re 5d": 66, "F 2p": 29, "Tl 6p": 3, "the rest": 2}, "other_spins_edge_below_the_valence_band_top_eV": 2.15, "other_spins_edge_above_the_conduction_band_bottom_eV": 0.83, "top_and_bottom_have_opposite_spins": false}, "structure": {"cell": {"a": 6.882, "b": 7.875, "c": 4.98, "beta": 100.95}, "sites": [["Tl", "2a", 0, 0, 0], ["Re", "2d", 0, 0.5, 0.5], ["F", "4i", 0.236, 0, 0.5793], ["F", "8j", 0.0892, 0.3327, 0.7626]], "relaxed_in": "r²SCAN", "starting_structure": "a calculated one, made by putting other elements into a structure from the Materials Project or the Crystallography Open Database and relaxing it with the learned potential PET-OMat"}, "ground_state": {"method": "r²SCAN", "program": "our DFT code", "energy_above_hull_meV_per_atom": 0, "magnetic_order": "ferromagnetic", "kind_of_order_is_decided_in_this_method": false}, "notes_on_the_results": {"notes": ["The remaining notes are on the crystal's structure and ground state.", "The crystal's relaxation began in space group R-3m with 8 atoms in the primitive cell, and didn't keep that symmetry.", "The magnetic order is undecided, since the lowest states are too close to rank with confidence.", "The gap depends on the order: in r²SCAN and on the same k-points, another state, with opposed spins and no net moment, has a gap that is 0.11 eV wider.", "Without a U, the gap in r²SCAN of a compound with moments on an open d shell can be several times too narrow."]}, "run_times": {"this_property": ["Our DFT code, r²SCAN single point with density of states (16 atoms, 108 k-points, 726-point k-mesh for the density of states, spin-polarised): 90 s on 16 vCPUs (Intel Xeon)."]}}